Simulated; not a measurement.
{"formula": "ErHBr2", "space_group": "R3m", "property": "band gap", "method": {"name": "HSE06, without phonons or spin–orbit coupling", "program": "our DFT code"}, "notes": ["HSE06's band edges were sought on its k-mesh, at points where the ground state's bands lie at or near their edges, and where its own levels pointed to a narrower gap. So a place that symmetry doesn't fix is usually taken from those bands, and is only rough.", "Real 4f levels can lie within the gap, and absorb light below it.", "Coordinates of k are in the reciprocal axes of the conventional cell.", "The remaining notes are on the crystal's structure and ground state.", "Er is calculated as trivalent, with its 4f electrons held in the core, so their moment and levels are left out. Its PAW file is pslibrary's, regenerated with an added f projector that was set by agreement with VASP."], "values": {"band_gap_eV": 4.67, "gap_type": "indirect", "valence_top_at": "zone-boundary point k = (0, 0, 1.5)", "conduction_bottom_at": "near k = (0.18, 0.02, 0)", "least_direct_gap_eV": 4.7, "least_direct_gap_at": "zone-boundary point k = (0, 0, 1.5)"}, "structure": {"cell": {"a": 3.759, "c": 20.968}, "sites": [["Er", "3a", 0, 0, 0], ["H", "3a", 0, 0, 0.3333], ["Br", "3a", 0, 0, 0.5763], ["Br", "3a", 0, 0, 0.757]], "relaxed_in": "r²SCAN+rVV10", "starting_structure": "a calculated one from the Alexandria database"}, "ground_state": {"method": "r²SCAN+rVV10", "program": "our DFT code", "energy_above_hull_meV_per_atom": 0, "band_gap_eV": 4.11, "magnetic_order_without_4f_moments": "none"}, "notes_on_the_results": {"on_the_method": {"known_error": "In our tests on ten ionic halides to which it gave 4 to 6 eV, HSE06 was 1.1 to 2.6 eV narrower than the measured band gap."}}, "run_times": {"this_property": ["Our DFT code, HSE06 single point with band energies (4 atoms, 64 k-points, bands at 3 k-points): 21 s on 16 vCPUs (Intel Xeon)."]}}